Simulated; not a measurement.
{"formula": "LiMnPO4", "space_group": "Pnma", "property": "electric field gradients and quadrupole couplings", "method": {"name": "r²SCAN+U (U = 1.7 eV on Mn)", "program": "dft", "known_error": "In our tests on 74 crystals, none a known magnet or with a U, 83 quadrupole couplings lay typically 10% from the measured ones, but small ones can be far off, and in four salts with nearly degenerate d orbitals Fe's Mössbauer splittings were mostly 1.6 to 3 times too large."}, "notes": ["The gradients are for atoms at rest. Vzz is the tensor's principal value of largest size. A coupling is the size of eQVzz/h, for the isotope's tabulated quadrupole moment Q (Stone, IAEA, INDC(NDS)-0833, 2021). A site's number counts its element's sites in the structure's order.", "The gradients are those of the magnetic state, whose order, uneven filling of the orbitals or slight distortion can give a site a gradient or an asymmetry that the structure's symmetry forbids. Where it makes a site's atoms differ, the largest is given. An NQR line leaves out the hyperfine field of that order, which would split it.", "The remaining notes are on the crystal's structure and ground state.", "In our tests on oxides of divalent Mn or Ni, the gap in r²SCAN with a U was mostly too narrow, by up to 1.8 eV.", "r²SCAN+U can choose the wrong magnetic order, or give one to a crystal that really has none."], "values": {"sites": {"Li": {"Vzz_1e21_V_per_m2": -0.064, "asymmetry": 0.08, "isotope": "7Li", "quadrupole_coupling_size_MHz": 0.062, "highest_NQR_line_MHz": 0.031}, "Mn": {"Vzz_1e21_V_per_m2": 3.66, "asymmetry": 0.34, "Vzz_axis": "at 61° to its shortest bond (to O)", "isotope": "55Mn", "quadrupole_coupling_size_MHz": 29.2, "highest_NQR_line_MHz": 8.58}, "P": {"Vzz_1e21_V_per_m2": -1.65, "asymmetry": 0.43}, "O1": {"Vzz_1e21_V_per_m2": 8.45, "asymmetry": 0.29, "isotope": "17O", "quadrupole_coupling_size_MHz": 5.23, "highest_NQR_line_MHz": 1.54}, "O2": {"Vzz_1e21_V_per_m2": 8.34, "asymmetry": 0.31, "isotope": "17O", "quadrupole_coupling_size_MHz": 5.16, "highest_NQR_line_MHz": 1.52}, "O3": {"Vzz_1e21_V_per_m2": 8.24, "asymmetry": 0.3, "isotope": "17O", "quadrupole_coupling_size_MHz": 5.1, "highest_NQR_line_MHz": 1.51}}}, "structure": {"cell": {"a": 10.44, "b": 6.105, "c": 4.728}, "sites": [["Li", "4a", 0, 0, 0], ["Mn", "4c", 0.2192, 0.25, 0.47], ["P", "4c", 0.4091, 0.25, 0.9087], ["O", "4c", 0.046, 0.25, 0.7141], ["O", "4c", 0.4054, 0.25, 0.2311], ["O", "8d", 0.1603, 0.549, 0.2762]], "relaxed_in": "r²SCAN+U (U = 1.7 eV on Mn)", "starting_structure": "a measured one from the Crystallography Open Database"}, "ground_state": {"method": "r²SCAN+U", "program": "dft", "energy_above_hull_meV_per_atom": 0, "magnetic_order": "antiferromagnetic"}, "notes_on_the_results": {"notes": ["By Löwdin's projections, Mn's d orbitals hold 5.21 electrons, and dxy + dx²−y² − (dxz + dyz)/2 − dz² is +0.02, with z along the axis of Vzz. These counts move charge from anions to cations, so they compare only between sites with like neighbours, and to about 0.03 electron. A positive imbalance makes Vzz more positive, but uneven p orbitals, which aren't counted, often outweigh it."]}, "run_times": {"this_property": ["r²SCAN+U single point with electric field gradients (28 atoms, 126 k-points, spin-polarised): 39 s on 16 vCPUs (AMD EPYC).", "r²SCAN+U single point (28 atoms, 126 k-points, spin-polarised): 53 s on 16 vCPUs (AMD EPYC).", "Together these used 25 vCPU-minutes."]}}